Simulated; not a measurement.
{"series": "Permittivity and gap: perovskite SrZrO₃ with 1 Sc for Zr in 8 formula units, made neutral, in the lowest arrangement found, stress-free", "what_changes": "what makes it neutral", "about": "These values are gathered from the members' own records, and the series may have further members that aren't given here. A pair of members is compared in the methods that have both. The methods disagree on it if two put it in opposite orders, each by more than any stated margin, and it's otherwise too close to tell if one is within that margin. Signs are counted likewise. A percentage is null where the mean size is within the margin. Agreement between methods doesn't show that they're right.", "quantities": [{"quantity": "1000 over the mean static permittivity", "methods_and_checks": ["DFT in VASP at 0 K, in small ordered cells, from structures that the learned potential PET-MAD proposed. Each functional has its own relaxations. A ferroelectric cell's permittivity is that of one frozen domain. So a dopant or strain that makes it more polar can lower it here, and yet raise it at room temperature, by bringing the Curie point nearer. No such permittivity has a check against measurements. Of the checks against measurements that bear on such cells, r²SCAN+rVV10 passed 2 and missed 1, as the members' records say. It missed the check of changes with doping and alloying. A doped cell is one arrangement in one shape of cell, either of which can decide the sign of a change."], "members": [{"member": "1 F for O", "note": "By formal charges, its ions' shifts give a polarisation in µC/cm² of 1.7 in r²SCAN+rVV10, 1.7 in PBEsol and 1.7 in the LDA. Its own record lists a doubt.", "r²SCAN+rVV10": 32.7, "PBEsol": 30.4, "LDA": 34.0}, {"member": "1 Nb for Zr", "note": "As the cell repeats, its added Nb and Sc atoms form endless rows of sites under 4 Å apart. Its own record lists a doubt.", "r²SCAN+rVV10": 25.0, "PBEsol": 23.0, "LDA": 27.1}, {"member": "1 Ta for Zr", "note": "As the cell repeats, its added Ta and Sc atoms form endless rows of sites under 4 Å apart. Its own record lists a doubt.", "r²SCAN+rVV10": 27.9, "PBEsol": 25.8, "LDA": 29.3}, {"member": "1 interstitial H", "note": "By formal charges, its ions' shifts give a polarisation in µC/cm² of 1.8 in r²SCAN+rVV10, 2.1 in PBEsol and 2.3 in the LDA. Its own record lists a doubt.", "r²SCAN+rVV10": 31.7, "PBEsol": 29.1, "LDA": 32.9}], "agreement": {"margin": 0.5, "all methods": {"on_each_member's_sign": {"agree": 4, "disagree": 0}, "on_each_pair's_order": {"agree": 6, "disagree": 0}}, "PBEsol against r²SCAN+rVV10": {"on_each_member's_sign": {"agree": 4, "disagree": 0}, "on_each_pair's_order": {"agree": 6, "disagree": 0}, "mean_difference": -2.25, "mean_absolute_difference_as_percent_of_the_mean_size": 7.7, "mean_absolute_difference_in_changes_between_members_as_percent_of_their_mean_size": 7.4}, "LDA against r²SCAN+rVV10": {"on_each_member's_sign": {"agree": 4, "disagree": 0}, "on_each_pair's_order": {"agree": 6, "disagree": 0}, "mean_difference": 1.5, "mean_absolute_difference_as_percent_of_the_mean_size": 5.1, "mean_absolute_difference_in_changes_between_members_as_percent_of_their_mean_size": 10.4}}}, {"quantity": "the permittivity between fields of ±1 MV/cm along the most polarisable axis", "methods_and_checks": ["DFT in VASP at 0 K, in small ordered cells, from structures that the learned potential PET-MAD proposed. Each functional has its own relaxations. For such cells it has no check against measurements. A doped cell is one arrangement in one shape of cell, either of which can decide the sign of a change."], "members": [{"member": "1 F for O", "note": "Its own record lists a doubt.", "r²SCAN+rVV10": 32.2, "PBEsol": 35.6, "LDA": 31.8}, {"member": "1 Nb for Zr", "note": "As the cell repeats, its added Nb and Sc atoms form endless rows of sites under 4 Å apart. Its own record lists a doubt.", "r²SCAN+rVV10": 40.6, "PBEsol": 44.3, "LDA": 36.4}, {"member": "1 Ta for Zr", "note": "As the cell repeats, its added Ta and Sc atoms form endless rows of sites under 4 Å apart. Its own record lists a doubt.", "r²SCAN+rVV10": 35.6, "PBEsol": 38.9, "LDA": 33.1}, {"member": "1 interstitial H", "note": "Its own record lists a doubt.", "r²SCAN+rVV10": 34.7, "PBEsol": 38.6, "LDA": 34.1}], "agreement": {"margin": 1.1, "all methods": {"on_each_member's_sign": {"agree": 4, "disagree": 0}, "on_each_pair's_order": {"agree": 5, "disagree": 0, "too_close_to_tell": 1}}, "PBEsol against r²SCAN+rVV10": {"on_each_member's_sign": {"agree": 4, "disagree": 0}, "on_each_pair's_order": {"agree": 5, "disagree": 0, "too_close_to_tell": 1}, "mean_difference": 3.57, "mean_absolute_difference_as_percent_of_the_mean_size": 10.0, "mean_absolute_difference_in_changes_between_members_as_percent_of_their_mean_size": 8.0}, "LDA against r²SCAN+rVV10": {"on_each_member's_sign": {"agree": 4, "disagree": 0}, "on_each_pair's_order": {"agree": 5, "disagree": 0, "too_close_to_tell": 1}, "mean_difference": -1.93, "mean_absolute_difference_as_percent_of_the_mean_size": 5.4, "mean_absolute_difference_in_changes_between_members_as_percent_of_their_mean_size": 51.0}}}, {"quantity": "the gap, in eV", "methods_and_checks": ["DFT in VASP at 0 K, in small ordered cells, from structures that the learned potential PET-MAD proposed. Each functional has its own relaxations, but for the hybrids and any G₀W₀, which are on the r²SCAN+rVV10 structures. Of the checks against measurements that bear on such cells, HSE06 passed 1 and missed none, as the members' records say. A doped cell is one arrangement in one shape of cell, either of which can decide the sign of a change."], "members": [{"member": "1 F for O", "note": "Its own record lists a doubt.", "r²SCAN+rVV10": 4.24, "PBEsol": 3.72, "LDA": 3.73, "HSE06": 5.32, "dielectric-dependent hybrid": 5.79}, {"member": "1 Nb for Zr", "note": "As the cell repeats, its added Nb and Sc atoms form endless rows of sites under 4 Å apart. Its own record lists a doubt.", "r²SCAN+rVV10": 3.45, "PBEsol": 2.98, "LDA": 2.98, "HSE06": 4.52, "dielectric-dependent hybrid": 4.92}, {"member": "1 Ta for Zr", "note": "As the cell repeats, its added Ta and Sc atoms form endless rows of sites under 4 Å apart. Its own record lists a doubt.", "r²SCAN+rVV10": 3.84, "PBEsol": 3.31, "LDA": 3.29, "HSE06": 4.92, "dielectric-dependent hybrid": 5.34}, {"member": "1 interstitial H", "note": "Its own record lists a doubt.", "r²SCAN+rVV10": 4.24, "PBEsol": 3.71, "LDA": 3.72, "HSE06": 5.32, "dielectric-dependent hybrid": 5.78}], "agreement": {"margin": 0.02, "all methods": {"on_each_member's_sign": {"agree": 4, "disagree": 0}, "on_each_pair's_order": {"agree": 5, "disagree": 0, "too_close_to_tell": 1}}, "PBEsol against r²SCAN+rVV10": {"on_each_member's_sign": {"agree": 4, "disagree": 0}, "on_each_pair's_order": {"agree": 5, "disagree": 0, "too_close_to_tell": 1}, "mean_difference": -0.513, "mean_absolute_difference_as_percent_of_the_mean_size": 13.0, "mean_absolute_difference_in_changes_between_members_as_percent_of_their_mean_size": 6.9}, "LDA against r²SCAN+rVV10": {"on_each_member's_sign": {"agree": 4, "disagree": 0}, "on_each_pair's_order": {"agree": 5, "disagree": 0, "too_close_to_tell": 1}, "mean_difference": -0.513, "mean_absolute_difference_as_percent_of_the_mean_size": 13.0, "mean_absolute_difference_in_changes_between_members_as_percent_of_their_mean_size": 9.0}, "HSE06 against r²SCAN+rVV10": {"on_each_member's_sign": {"agree": 4, "disagree": 0}, "on_each_pair's_order": {"agree": 5, "disagree": 0, "too_close_to_tell": 1}, "mean_difference": 1.08, "mean_absolute_difference_as_percent_of_the_mean_size": 27.3, "mean_absolute_difference_in_changes_between_members_as_percent_of_their_mean_size": 1.1}, "dielectric-dependent hybrid against r²SCAN+rVV10": {"on_each_member's_sign": {"agree": 4, "disagree": 0}, "on_each_pair's_order": {"agree": 5, "disagree": 0, "too_close_to_tell": 1}, "mean_difference": 1.51, "mean_absolute_difference_as_percent_of_the_mean_size": 38.4, "mean_absolute_difference_in_changes_between_members_as_percent_of_their_mean_size": 10.1}}}]}